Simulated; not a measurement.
{"formula": "NaLaTiO4", "space_group": "P4/nmm", "property": "electric field gradients and quadrupole couplings", "method": {"name": "r²SCAN", "program": "dft", "known_error": "In our tests on 74 crystals, 83 quadrupole couplings of various elements lay typically 10% from the measured ones, and within 25% four times in five, though small ones can be far off."}, "notes": ["The gradients are for atoms at rest. Vzz is the tensor's principal value of largest size. A coupling is the size of eQVzz/h, for the isotope's tabulated quadrupole moment Q (Stone, IAEA, INDC(NDS)-0833, 2021). A site's number counts its element's sites in the structure's order.", "The remaining notes are on the crystal's structure and ground state.", "In a wide-gap oxide of Ti, V, Nb, Ta, Mo or W, the gap in r²SCAN is typically 0 to 15% below the measured edge of absorption, by our tests."], "values": {"sites": {"Na": {"Vzz_1e21_V_per_m2": -0.54, "asymmetry": 0.0, "Vzz_axis": "along c (towards a neighbouring O)", "isotope": "23Na", "quadrupole_coupling_size_MHz": 1.37, "highest_NQR_line_MHz": 0.683}, "La": {"Vzz_1e21_V_per_m2": -14.2, "asymmetry": 0.0, "isotope": "139La", "quadrupole_coupling_size_MHz": 70.6, "highest_NQR_line_MHz": 15.1}, "Ti": {"Vzz_1e21_V_per_m2": 2.38, "asymmetry": 0.0, "isotope": "49Ti", "quadrupole_coupling_size_MHz": 14.2, "highest_NQR_line_MHz": 3.04}, "O1": {"Vzz_1e21_V_per_m2": -1.98, "asymmetry": 0.0, "isotope": "17O", "quadrupole_coupling_size_MHz": 1.23, "highest_NQR_line_MHz": 0.368}, "O2": {"Vzz_1e21_V_per_m2": -1.62, "asymmetry": 0.0, "isotope": "17O", "quadrupole_coupling_size_MHz": 1.0, "highest_NQR_line_MHz": 0.3}, "O3": {"Vzz_1e21_V_per_m2": 1.99, "asymmetry": 0.75, "isotope": "17O", "quadrupole_coupling_size_MHz": 1.23, "highest_NQR_line_MHz": 0.339}}}, "structure": {"origin_choice": 2, "cell": {"a": 3.756, "c": 13.123}, "sites": [["Na", "2c", 0.25, 0.25, 0.0832], ["La", "2c", 0.25, 0.25, 0.3898], ["Ti", "2c", 0.25, 0.25, 0.777], ["O", "2c", 0.25, 0.25, 0.5709], ["O", "2c", 0.25, 0.25, 0.9094], ["O", "4f", 0.75, 0.25, 0.2593]], "relaxed_in": "r²SCAN", "starting_structure": "a calculated one from the Materials Project"}, "ground_state": {"method": "r²SCAN", "program": "dft", "energy_above_hull_meV_per_atom": 2, "magnetic_order": "none"}, "run_times": {"this_property": ["r²SCAN single point with electric field gradients (14 atoms, 196 k-points): 10 s on 4 vCPUs (AMD EPYC)."]}}